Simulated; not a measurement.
{"formula": "SnS2", "space_group": "P-3m1", "property": "the elastic constants, and the bulk, shear and Young's moduli", "method": {"name": "small strains, starting from the crystal as relaxed in rVV10", "program": "VASP 6.6.1", "run_in": "rVV10", "as_run": ["VASP strained the relaxed crystal, in rVV10."], "by_quantity": ["bulk modulus: rVV10, Hill's mean"], "in_general": "The cell is strained slightly along each independent direction, its atoms are relaxed, and the elastic constants are read from the stresses, in the ground state's own method and magnetic order. The moduli are Hill's means for a dense polycrystal at 0 K. They say how a perfect crystal gives at first, and nothing of when it yields or breaks. Our DFT code, VASP or ABINIT gives the forces and stresses, and our own scripts fit the constants to them. Outside our DFT code they also relax the atoms, and they correct VASP's stress for its cutoff."}, "notes": ["VASP strained the relaxed crystal, in rVV10."], "caution": "Some of these results are doubtful; see the notes after them.", "values": {"bulk_modulus_in_GPa": 37, "shear_modulus_in_GPa": 21, "Young's_modulus_in_GPa": 53}, "structure": {"cell": {"a": 3.742, "c": 5.826}, "sites": [["Sn", "1a", 0, 0, 0], ["S", "2d", "1/3", "2/3", 0.2558]], "relaxed_in": "rVV10", "starting_structure": "a measured one from the Crystallography Open Database"}, "notes_on_the_results": {"notes": ["Elastic constants in GPa (atoms relaxed under strains of about 1%, x along a and y in the plane of a and b): C₁₁ = 115, C₁₂ = 33.0, C₁₃ = 16.7, C₃₃ = 33.3, C₄₄ = 10.2, C₁₄ = −0.5.", "A polycrystal, by Hill's mean: bulk modulus 36.9 GPa, shear modulus 21.0 GPa, Young's modulus 52.9 GPa, Poisson's ratio 0.26. The crystal is so anisotropic that the mean is only a rough guide, since Reuss's and Voigt's bounds put the bulk modulus between 29.6 and 44.1 GPa and the shear modulus between 16.4 and 25.5 GPa."]}, "run_times": {"this_calculation": ["The learned potential PET-OMat, finite-difference Hessian to precondition DFT's relaxation, 5 runs (3 atoms): 6 to 9 s each on 4 vCPUs (AMD EPYC), summing to 39 s.", "VASP, rVV10 relaxation in a fixed cell for the elastic constants, 5 runs (3 atoms, 288 k-points): from 22 s (2 steps) to 65 s (3 steps) on 16 vCPUs (AMD EPYC), summing to 4.0 min.", "Together these used 66 vCPU-minutes."]}}